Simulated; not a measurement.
{"formula": "Cu2CdGeSeS3", "space_group": "Cm", "property": "surface energy and band edges", "of": {"face": "(0 0 1)", "terminations": ["half a plane of Cu, with 2 S at 1.16 Å beneath it as cut", "half a plane of Cu, with SeS at 1.30 Å beneath it as cut"]}, "method": {"name": "r²SCAN on a slab", "program": "dft"}, "notes": ["The cut leaves half of one plane on each side, and a face that ends in a whole plane can have very different values.", "The cut breaks 9.7 Cu–S (2.28 to 2.30 Å) and 3.2 Cu–Se (2.44 Å) bonds per nm², for the two new faces together.", "The slab's two sides differ, so its energy and stress are their means, and any pair of numbers is in the order of the terminations.", "The slab is bare and stoichiometric. A learned potential (PET-OMat) chose its cut.", "The remaining notes are on the crystal's structure and ground state.", "r²SCAN puts Cu's and Ag's filled d levels too high, so such a compound's gap is typically 0.6 to 1.1 eV too narrow, and can close."], "caution": "Some of these results are doubtful; see the notes after them.", "values": {"mean_surface_energy_J_per_m2": null, "ionisation_energy_eV": null, "electron_affinity_eV": null}, "structure": {"cell": {"a": 7.872, "b": 7.862, "c": 6.581, "beta": 126.17}, "sites": [["Cu", "4b", 0, 0.2353, 0], ["Cd", "2a", 0.4909, 0, 0.4775], ["Ge", "2a", 0.9838, 0, 0.4829], ["Se", "2a", 0.3571, 0, 0.762], ["S", "2a", 0.8914, 0, 0.7488], ["S", "4b", 0.3561, 0.2743, 0.2184]], "relaxed_in": "r²SCAN", "starting_structure": "a calculated one from the Open Quantum Materials Database", "slab": {"atoms": 32, "thickness_A": 21.3, "surface_cell": {"a": 5.56, "b": 5.56, "gamma": 90.1}}}, "ground_state": {"method": "r²SCAN", "program": "dft", "energy_above_hull_meV_per_atom": 14, "magnetic_order": "none"}, "notes_on_the_results": {"notes": ["As cut, the slab has an electric field inside, from a polar cut or from charge that passes between its sides, and it wasn't relaxed. Another termination of this face needn't have one. Such a field tilts a slab's levels, and makes its energy depend on its thickness. So its figures are unreliable, and none is given as a value."], "on_the_method": {"known_error": "None applies, since it gives no value."}}, "run_times": {"this_property": ["The learned potential PET-OMat, first guess at the structure, which DFT may not use (8 atoms): 10 s on 4 vCPUs (Intel Xeon).", "The learned potential PET-OMat, screening and relaxations of candidate slabs, 5 runs (at most 128 atoms): from 38 s (1 face) to 5.0 min (13 faces) on 16 vCPUs, summing to 9.0 min.", "r²SCAN single point, 31 runs: from 17 s (32 atoms, 6 k-points, cell with vacuum) to 6.4 min (96 atoms, 30 k-points, cell with vacuum) on 16 vCPUs (AMD EPYC), summing to 58 min.", "r²SCAN single point, 6 runs: from 25 s (8 atoms, 252 k-points) to 41 s (24 atoms, 9 k-points, cell with vacuum) on 4 vCPUs (AMD EPYC), summing to 3.2 min.", "r²SCAN relaxation in a fixed cell, 7 runs (cell with vacuum): from 43 s (24 atoms, 16 k-points, 5 steps) to 8.0 min (80 atoms, 20 k-points, 7 steps) on 16 vCPUs (AMD EPYC), summing to 16 min.", "HSE06 single point with band energies (8 atoms, 100 k-points, bands at 2 k-points): 36 s on 16 vCPUs (AMD EPYC).", "r²SCAN single point with band energies, 2 runs (8 atoms, bands at 1 k-point): 14 s (100 k-points) and 16 s (128 k-points) on 4 vCPUs (AMD EPYC).", "r²SCAN single point with band energies, 2 runs (cell with vacuum): 89 s (40 atoms, 25 k-points, bands at 20 k-points) and 2.2 min (48 atoms, 18 k-points, bands at 22 k-points) on 16 vCPUs (AMD EPYC).", "HSE06 single point, 3 runs (cell with vacuum): from 7.1 min (24 atoms, 9 k-points) to 94 min (48 atoms, 6 k-points) on 16 vCPUs (AMD EPYC), summing to 1.9 h.", "Together these used 54 vCPU-hours.", "These runs were for 9 cuts of its faces together."]}}